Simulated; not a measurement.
{"formula": "K3Tl4I8", "space_group": "C2/m", "property": "band gap", "method": {"name": "HSE06, without phonons or spin–orbit coupling", "program": "dft", "known_error": "We have no test on such magnets, and in our tests on 44 magnetic insulators of 3d metals HSE06 missed the measured gap by 0.7 eV on average."}, "notes": ["Whether the gap is direct is judged in the zone of the magnetic cell, which is twice as large as the crystal's primitive cell and folds its bands.", "Spin–orbit coupling, which is left out, may narrow or close this gap.", "In our tests on 202 insulators with thallium, it took 0.15 eV off the gap in the median, and up to 1.0.", "HSE06 with spin–orbit coupling isn't set up here for magnets.", "The remaining notes are on the crystal's structure and ground state.", "Without a U, r²SCAN+rVV10 can turn an insulating oxide or halide with moments into a metal.", "r²SCAN+rVV10 can give a metal moments that are too large, or that the real one lacks, and can choose the wrong order."], "structure": {"cell": {"a": 13.88, "b": 13.87, "c": 9.787, "beta": 134.83}, "sites": [["K", "2a", 0, 0, 0], ["K", "4e", 0.25, 0.25, 0], ["Tl", "2b", 0, 0.5, 0], ["Tl", "2d", 0, 0.5, 0.5], ["Tl", "4f", 0.25, 0.25, 0.5], ["I", "4g", 0, 0.2493, 0], ["I", "4h", 0, 0.2658, 0.5], ["I", "4i", 0.2651, 0, 0.4993], ["I", "4i", 0.2669, 0, 0.0341]], "relaxed_in": "r²SCAN+rVV10", "starting_structure": "a calculated one from the Alexandria database"}, "values": {"band_gap_eV": 0.26, "gap_type": "indirect", "least_direct_gap_eV": 0.3, "band_gap_with_spin_orbit_eV": null, "sizes_of_the_largest_moments_within_atomic_spheres_μB": {"Tl": 0.24}}, "ground_state": {"method": "r²SCAN+rVV10", "program": "dft", "energy_above_hull_meV_per_atom": 53, "band_gap_eV": 0.0, "band_gap_with_spin_orbit_eV": 0.0, "magnetic_order": "antiferromagnetic"}, "notes_on_the_results": {"notes": ["The remaining notes are on the crystal's structure and ground state.", "Spin–orbit coupling takes the ground state's density of states at the Fermi level from 0.13 to 0.16 per eV per atom."]}, "run_times": {"this_property": ["HSE06 single point with band energies, 3 runs (30 atoms, 4 k-points, spin-polarised): from 2.7 min to 3.5 min (both of those: bands at 5 k-points) on 32 vCPUs (Intel Xeon), summing to 8.9 min."]}}